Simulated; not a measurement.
{"formula": "ZnGa7Al4", "space_group": "P-1", "property": "Bader charges", "method": {"name": "r²SCAN, with Bader's analysis of the density", "program": "our DFT code", "known_error": "In our tests on over 100 crystals, our DFT code's and VASP's mean charges of an element differed by 0.01 e in the median, and by about 0.3 e at most, in perchlorates, where our DFT code's match a calculation with all the electrons."}, "notes": ["Sites are numbered by element in the order of the structure's list, and are given only where an element's atoms differ by 0.05 e or more.", "A Bader charge is not an oxidation state: in a salt it's usually smaller, and in an alloy it also counts how the atoms share the space.", "Our own script averages the atoms' charges, and gives any maximum of the density on a bond between two like atoms of a non-metal or metalloid to those atoms.", "Electrons between the atoms, as in an electride, count as an atom's unless the density has a maximum there."], "structure": {"cell": {"a": 4.088, "b": 4.929, "c": 11.154, "alpha": 80.86, "beta": 80.34, "gamma": 65.17}, "sites": [["Zn", "1a", 0, 0, 0], ["Ga", "1g", 0, 0.5, 0.5], ["Ga", "2i", 0.0005, 0.2471, 0.7552], ["Ga", "2i", 0.3319, 0.4168, 0.92], ["Ga", "2i", 0.3367, 0.6715, 0.6637], ["Al", "2i", 0.3332, 0.9157, 0.4154], ["Al", "2i", 0.3295, 0.1664, 0.1663]], "relaxed_in": "r²SCAN", "starting_structure": "a calculated one from the Alexandria database"}, "values": {"mean_charges_e": {"Zn": -0.05, "Ga": -0.33, "Al": 0.6}, "charges_of_unlike_sites_e": {"Ga1": -0.38, "Ga2": -0.31, "Ga3": -0.29, "Ga4": -0.37, "Al1": 0.57, "Al2": 0.63}, "mean_basin_volumes_Å3": {"Zn": 15.5, "Ga": 18.3, "Al": 14.1}}, "ground_state": {"method": "r²SCAN", "program": "our DFT code", "energy_above_hull_meV_per_atom": 111, "magnetic_order": "none"}, "run_times": {"this_property": ["Our DFT code, r²SCAN single point with Bader charges (12 atoms, 480 k-points): 36 s on 16 vCPUs (AMD EPYC)."]}}